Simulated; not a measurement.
{"formula": "RbLaMo2O8", "space_group": "P4/nnc", "property": "electric field gradients and quadrupole couplings", "method": {"name": "r²SCAN", "program": "our DFT code", "known_error": "In our tests on 74 crystals, 83 quadrupole couplings of various elements lay typically 10% from the measured ones, and within 25% four times in five, though small ones can be far off."}, "notes": ["The gradients are for atoms at rest. Vzz is the tensor's principal value of largest size. A coupling is the size of eQVzz/h, for the isotope's tabulated quadrupole moment Q (Stone, IAEA, INDC(NDS)-0833, 2021).", "The remaining notes are on the crystal's structure and ground state.", "In a wide-gap oxide of Ti, V, Nb, Ta, Mo or W, the gap in r²SCAN is typically 0 to 15% below the measured edge of absorption, by our tests."], "structure": {"origin_choice": 2, "cell": {"a": 6.376, "c": 9.695}, "sites": [["Rb", "2a", 0.25, 0.25, 0.25], ["La", "2b", 0.25, 0.25, 0.75], ["Mo", "4d", 0.25, 0.75, 0], ["O", "16k", 0.0597, 0.6346, 0.1091]], "relaxed_in": "r²SCAN", "starting_structure": "a calculated one from the Materials Project"}, "values": {"sites": {"Rb": {"Vzz_1e21_V_per_m2": 4.45, "asymmetry": 0.0, "isotope": "87Rb", "quadrupole_coupling_size_MHz": 14.4, "highest_NQR_line_MHz": 7.18}, "La": {"Vzz_1e21_V_per_m2": 7.58, "asymmetry": 0.0, "Vzz_axis": "along c", "isotope": "139La", "quadrupole_coupling_size_MHz": 37.7, "highest_NQR_line_MHz": 8.09}, "Mo": {"Vzz_1e21_V_per_m2": -4.86, "asymmetry": 0.0, "isotope": "95Mo", "quadrupole_coupling_size_MHz": 2.58, "highest_NQR_line_MHz": 0.775}, "O": {"Vzz_1e21_V_per_m2": 2.36, "asymmetry": 0.75, "isotope": "17O", "quadrupole_coupling_size_MHz": 1.46, "highest_NQR_line_MHz": 0.403}}}, "ground_state": {"method": "r²SCAN", "program": "our DFT code", "energy_above_hull_meV_per_atom": 0, "magnetic_order": "none"}, "notes_on_the_results": {"notes": ["The remaining notes are on the crystal's structure and ground state.", "An estimate puts this formula's other structure higher. It rests on a stored DFT result in VASP's r²SCAN, shifted by a fit to the scale of our DFT code's r²SCAN. Only the shift depends on a structure that a learned potential relaxed."]}, "run_times": {"this_property": ["Our DFT code, r²SCAN single point with electric field gradients (24 atoms, 96 k-points): 15 s on 4 vCPUs (AMD EPYC)."]}}